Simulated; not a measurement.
{"material": "amorphous Hf₈₂W₁₈ oxide", "family": "optical oxide films and glasses", "design": {"base": "Hf", "second": "W", "second_percent": 18, "third": null, "third_percent": 0, "fourth": null, "fourth_percent": 0}, "nominal_atomic_percent": {"Hf": 25.79, "O": 68.55, "W": 5.66}, "method": "One cell of this glass, which learned potentials quenched from the melt and DFT then relaxed. One cell's values scatter about the glass's. Springs kept the hot anions from pairing. So fast a quench leaves more disorder than a real glass has, and the composition may really crystallise or unmix. VASP then calculated the cells in r²SCAN+rVV10 at one k-point, without spin. A cell counts as relaxed if no force is over 0.15 eV/Å. A learned potential proposes how the ions follow a strain or a field, and directions in which it slides are pinned. That can leave one cell's modulus a fifth too high. The moduli are Voigt's averages, an upper bound. Neighbours are counted within 1.32 times the cation's usual distance to its three nearest anions, and their means are over the cations. The mean bond length averages each kind of bond's median. The formation energy is from the elements' crystals and molecules, whose runs had their own cutoff and k-meshes, with no correction. The electrons' responses are plain r²SCAN's. The spectrum is of independent electrons on a finer mesh, with the empty bands raised by HSE06's shift. Tauc's line is fitted where α is 30,000 to 200,000 per cm, and no gap is given where it ends well below the cells' lowest transitions. The index is at 633 nm, from ε∞ in a finite field, with that spectrum's dispersion.", "check_against_measurements": {"summary": "Against measurements on dense films and bulk glasses of oxides and oxynitrides, this method's mean error, and its root-mean-square error in a change, were: density 1% low and 5% (45 cases); Young's modulus 18% low and 21% (29 cases); index 1% high and 3% (34 cases); dielectric constant κ 3% low and 37% (76 cases); Tauc gap 13% low and 23% (31 cases, and 1 with no value). Over amorphous materials of all sorts, they were 1% high and 2% for 50 bond lengths, and 1% high and 13% for 53 coordination numbers. No formation energy or thermal conductivity was compared.", "properties": {"density": {"bar": "met", "least_change_taken_as_resolved": "12%"}, "Young's modulus": {"bar": "missed, with an error in a change of 21% (23% among films), against a bar of 11% and 64% for predicting no change", "least_change_taken_as_resolved": "26%"}, "refractive index": {"bar": "missed, with an error in a change of 4.1% among films, against a bar of 3.5% and 19% for predicting no change", "least_change_taken_as_resolved": "7%"}, "dielectric constant κ": {"bar": "missed, with an error in a change of 37% (45% among films), against a bar of 15% and 90% for predicting no change", "least_change_taken_as_resolved": "57%"}, "Tauc gap": {"bar": "missed, with an error in a change of 23%, against a bar of 9% and 39% for predicting no change", "least_change_taken_as_resolved": "26%"}, "mean bond length": {"bar": "missed, with an error in a change of 2.7% among films, against a bar of 2% and 22% for predicting no change", "least_change_taken_as_resolved": "4%"}, "mean coordination number": {"bar": "missed, with an error in a change of 13% (15% among films), against a bar of 10% and 69% for predicting no change", "least_change_taken_as_resolved": "17%"}}}, "atoms_in_the_cell": {"Hf": 26, "O": 70, "W": 6}, "density_g_per_cm3": 8.347, "youngs_modulus_gpa": 111.896, "mean_coordination": 6.0, "mean_bond_length_angstrom": 2.051, "formation_energy_ev_per_atom": -3.355, "bulk_modulus_gpa": 90.092, "shear_modulus_gpa": 43.27, "failures": [], "structure_from_the_learned_potential": {"cubic_cell_side_angstrom": 11.124, "positions_angstrom": {"Hf": [[9.414, 8.318, 9.535], [3.685, 0.671, 1.935], [8.957, 0.249, 9.769], [7.106, 2.015, 3.249], [2.416, 4.041, 1.493], [5.126, 8.556, 2.838], [0.953, 0.023, 3.649], [10.938, 9.913, 6.67], [8.326, 2.019, 6.269], [2.284, 5.004, 7.511], [9.896, 5.521, 7.57], [4.029, 3.4, 4.405], [0.557, 3.571, 5.4], [7.115, 5.175, 4.527], [0.22, 5.782, 10.518], [8.027, 7.143, 1.765], [3.403, 6.597, 10.755], [6.538, 10.837, 0.952], [5.202, 5.351, 1.887], [4.626, 0.11, 5.254], [8.853, 10.136, 3.386], [6.906, 6.159, 9.882], [3.134, 8.826, 8.175], [10.82, 2.351, 8.456], [2.074, 0.865, 6.915], [4.563, 6.846, 5.814]], "O": [[3.339, 2.557, 2.654], [6.303, 6.732, 3.087], [7.385, 9.5, 9.217], [7.886, 0.374, 2.243], [5.093, 8.436, 7.161], [5.693, 9.939, 4.213], [0.497, 5.442, 6.666], [1.711, 2.836, 11.027], [1.455, 10.627, 5.549], [0.797, 10.394, 11.01], [11.037, 0.821, 7.056], [10.969, 7.824, 11.107], [3.176, 11.033, 3.716], [1.984, 5.46, 9.413], [3.6, 10.626, 6.964], [8.704, 5.765, 5.882], [1.714, 5.854, 0.771], [5.096, 6.704, 9.606], [0.411, 3.687, 1.908], [1.33, 9.417, 7.797], [1.235, 9.204, 2.305], [8.809, 2.979, 2.262], [10.37, 10.169, 4.672], [8.166, 7.461, 10.871], [8.205, 0.754, 4.718], [4.937, 1.901, 9.17], [5.14, 4.936, 5.256], [10.418, 10.83, 2.246], [10.623, 4.613, 4.071], [0.671, 1.87, 4.422], [2.457, 4.326, 5.393], [9.75, 9.975, 8.394], [6.868, 5.641, 0.717], [1.387, 3.013, 7.371], [7.88, 3.333, 4.794], [2.683, 8.204, 9.96], [6.106, 3.923, 3.057], [3.516, 4.953, 2.981], [7.044, 8.972, 1.92], [4.377, 7.191, 1.324], [10.441, 4.312, 9.187], [6.774, 4.191, 9.397], [1.652, 1.04, 8.979], [8.556, 5.62, 3.063], [3.967, 7.788, 4.301], [3.315, 0.618, 10.992], [9.92, 3.364, 6.671], [6.591, 6.844, 5.783], [10.712, 6.857, 8.917], [9.88, 5.475, 0.901], [10.035, 7.941, 6.56], [10.546, 1.426, 10.261], [6.189, 0.136, 7.01], [7.218, 0.668, 10.531], [6.568, 2.77, 6.974], [4.059, 4.622, 0.37], [4.209, 4.281, 7.832], [5.653, 1.338, 1.783], [5.499, 1.782, 4.486], [3.369, 1.849, 5.742], [9.616, 8.444, 2.165], [8.345, 8.285, 4.311], [4.721, 9.927, 9.204], [3.031, 6.907, 7.156], [9.392, 9.849, 11.019], [7.557, 9.103, 6.757], [4.692, 10.032, 1.48], [1.604, 0.838, 1.718], [8.841, 1.611, 8.217], [8.225, 6.784, 8.342]], "W": [[6.059, 9.792, 8.025], [8.304, 7.705, 5.98], [5.585, 3.264, 8.385], [1.588, 1.018, 10.839], [9.929, 4.341, 2.395], [11.038, 9.316, 1.134]]}}, "structure_relaxed_by_dft": {"cubic_cell_side_angstrom": 11.094, "positions_angstrom": {"Hf": [[9.39, 8.302, 9.506], [3.667, 0.66, 1.922], [8.927, 0.263, 9.751], [7.092, 1.989, 3.229], [2.413, 4.031, 1.484], [5.115, 8.525, 2.833], [0.947, 0.002, 3.643], [10.892, 9.892, 6.65], [8.342, 2.0, 6.241], [2.282, 4.987, 7.5], [9.873, 5.51, 7.544], [4.029, 3.382, 4.39], [0.559, 3.579, 5.389], [7.098, 5.149, 4.519], [0.221, 5.761, 10.497], [8.022, 7.113, 1.761], [3.385, 6.589, 10.737], [6.506, 10.788, 0.933], [5.194, 5.333, 1.88], [4.62, 0.111, 5.249], [8.811, 10.099, 3.377], [6.893, 6.156, 9.858], [3.118, 8.804, 8.147], [10.793, 2.356, 8.456], [2.045, 0.877, 6.884], [4.552, 6.815, 5.815]], "O": [[3.335, 2.546, 2.643], [6.287, 6.706, 3.09], [7.371, 9.481, 9.213], [7.858, 0.353, 2.217], [5.085, 8.424, 7.134], [5.709, 9.938, 4.18], [0.505, 5.431, 6.646], [1.72, 2.861, 10.956], [1.442, 10.578, 5.536], [0.809, 10.36, 10.978], [10.979, 0.834, 7.019], [10.955, 7.8, 11.081], [3.16, 10.995, 3.704], [1.984, 5.457, 9.398], [3.575, 10.598, 6.942], [8.673, 5.736, 5.872], [1.713, 5.849, 0.784], [5.083, 6.7, 9.578], [0.398, 3.677, 1.86], [1.309, 9.385, 7.779], [1.231, 9.19, 2.32], [8.77, 2.945, 2.22], [10.33, 10.124, 4.662], [8.146, 7.455, 10.839], [8.199, 0.728, 4.69], [4.941, 1.876, 9.146], [5.139, 4.914, 5.244], [10.386, 10.806, 2.243], [10.585, 4.586, 4.047], [0.695, 1.856, 4.441], [2.46, 4.322, 5.384], [9.718, 9.967, 8.379], [6.852, 5.635, 0.714], [1.386, 3.009, 7.358], [7.876, 3.304, 4.778], [2.667, 8.194, 9.938], [6.094, 3.901, 3.047], [3.507, 4.941, 2.973], [7.026, 8.933, 1.905], [4.362, 7.18, 1.332], [10.409, 4.302, 9.175], [6.768, 4.189, 9.377], [1.628, 1.041, 8.945], [8.524, 5.583, 3.053], [3.964, 7.782, 4.312], [3.305, 0.619, 10.951], [9.905, 3.368, 6.666], [6.573, 6.826, 5.778], [10.68, 6.835, 8.9], [9.826, 5.492, 0.902], [10.012, 7.897, 6.558], [10.529, 1.423, 10.259], [6.166, 0.148, 6.973], [7.181, 0.68, 10.496], [6.585, 2.769, 6.955], [4.051, 4.61, 0.358], [4.213, 4.275, 7.803], [5.627, 1.321, 1.78], [5.493, 1.78, 4.481], [3.367, 1.841, 5.725], [9.605, 8.403, 2.166], [8.32, 8.242, 4.294], [4.698, 9.917, 9.18], [3.025, 6.888, 7.156], [9.372, 9.826, 11.006], [7.544, 9.1, 6.745], [4.664, 9.993, 1.471], [1.574, 0.875, 1.709], [8.817, 1.627, 8.216], [8.197, 6.775, 8.302]], "W": [[6.044, 9.778, 8.011], [8.274, 7.681, 5.979], [5.587, 3.248, 8.365], [1.571, 1.032, 10.816], [9.886, 4.32, 2.373], [11.004, 9.292, 1.129]]}}, "run_times": ["melt and quench on the learned potential PET-MAD-S 1.6 (with VASP's single points, to correct its pressure), 2 runs (102 atoms): 9,828 to 10,157 s each on 4 vCPUs (AMD EPYC).", "r²SCAN+rVV10 relaxation in VASP, 6 runs (98 to 102 atoms): 421 to 1,506 s each on 16 vCPUs (AMD EPYC, Intel Xeon).", "r²SCAN response to a field in VASP, 4 runs (98 to 102 atoms): 1,253 to 3,236 s each on 16 vCPUs (AMD EPYC, Intel Xeon).", "r²SCAN+rVV10 force constants in VASP, 4 runs (98 to 102 atoms): 742 to 1,109 s each on 16 vCPUs (AMD EPYC).", "r²SCAN+rVV10 elastic constants in VASP, 6 runs (98 to 102 atoms): 1,043 to 2,907 s each on 16 vCPUs (AMD EPYC, Intel Xeon).", "HSE06 levels in VASP, 4 runs (98 to 102 atoms): 247 to 377 s each on 16 vCPUs (Intel Xeon).", "r²SCAN optical spectrum in VASP, 4 runs (98 to 102 atoms): 633 to 1,374 s each on 16 vCPUs (AMD EPYC, Intel Xeon).", "melt and quench on the learned potential PET-MAD-S 1.6, 4 runs (98 to 102 atoms): 9,633 to 11,331 s each on 4 vCPUs (AMD EPYC).", "r²SCAN response to a field in VASP (again, by damped steps, as the Born charges had missed their sum rule) (102 atoms): 4,124 s on 16 vCPUs (AMD EPYC)."]}